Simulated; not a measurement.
{"formula": "InCr2Se4", "space_group": "Fd-3m", "property": "electric field gradients and quadrupole couplings", "method": {"name": "r²SCAN", "program": "dft", "known_error": "In our tests on 74 crystals, none a known magnet or with a U, 83 quadrupole couplings lay typically 10% from the measured ones, but small ones can be far off, and in four salts with nearly degenerate d orbitals Fe's Mössbauer splittings were mostly 1.6 to 3 times too large."}, "notes": ["The gradients are for atoms at rest. Vzz is the tensor's principal value of largest size. A coupling is the size of eQVzz/h, for the isotope's tabulated quadrupole moment Q (Stone, IAEA, INDC(NDS)-0833, 2021).", "Spin–orbit coupling is left out, which can move the gradients at and beside In. In our tests it moved some heavy elements' by next to nothing, and Bi's in Bi₂Se₃ by over half.", "The gradients are those of the magnetic state, whose order, uneven filling of the orbitals or slight distortion can give a site a gradient or an asymmetry that the structure's symmetry forbids. Where it makes a site's atoms differ, the largest is given. An NQR line leaves out the hyperfine field of that order, which would split it.", "The remaining notes are on the crystal's structure and ground state.", "Without a U, r²SCAN can turn an insulating sulfide or selenide with moments into a metal, as r²SCAN did GaV₄S₈ in our tests, though most such metals had no gap in HSE06 either.", "r²SCAN can give a metal moments that are too large, or that the real one lacks, and can choose the wrong order."], "caution": "Some of these results are doubtful; see the notes after them.", "structure": {"origin_choice": 2, "cell": {"a": 10.925}, "sites": [["In", "8a", 0.125, 0.125, 0.125], ["Cr", "16d", 0.5, 0.5, 0.5], ["Se", "32e", 0.2641, 0.2641, 0.2641]], "relaxed_in": "r²SCAN", "starting_structure": "a calculated one from the Open Quantum Materials Database"}, "values": {"sites": {"In": {"Vzz_1e21_V_per_m2": 0.0}, "Cr": {"Vzz_1e21_V_per_m2": -0.75, "asymmetry": 0.0, "Vzz_axis": "along ⟨111⟩", "isotope": "53Cr", "quadrupole_coupling_size_MHz": 2.72, "highest_NQR_line_MHz": 1.36}, "Se": {"Vzz_1e21_V_per_m2": 15.7, "asymmetry": 0.0}}}, "ground_state": {"method": "r²SCAN", "program": "dft", "energy_above_hull_meV_per_atom": 12, "magnetic_order": "ferromagnetic"}, "notes_on_the_results": {"notes": ["Among the atoms of Cr, Vzz lies along 4 different directions.", "By Löwdin's projections, Cr's d orbitals hold 4.72 electrons, and dxy + dx²−y² − (dxz + dyz)/2 − dz² is −0.01, with z along the axis of Vzz. These counts move charge from anions to cations, so they compare only between sites with like neighbours, and to about 0.03 electron. A positive imbalance makes Vzz more positive, but uneven p orbitals, which aren't counted, often outweigh it.", "At Se, a coarser mesh of k-points may change the gradient by up to a quarter, or by 0.04 × 10²¹ V/m² where it is small."]}, "run_times": {"this_property": ["r²SCAN single point with electric field gradients, 2 runs (14 atoms, spin-polarised): 21 s (7×7×7 k-mesh) and 30 s (9×9×9 k-mesh) on 16 vCPUs (AMD EPYC).", "r²SCAN single point (14 atoms, 7×7×7 k-mesh, spin-polarised): 22 s on 16 vCPUs (AMD EPYC).", "Together these used 19 vCPU-minutes."]}}